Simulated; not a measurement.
{"formula": "LaAgAl", "space_group": "C2/m", "property": "optical response and colour of a metal", "method": {"name": "r²SCAN", "program": "dft", "known_error": "In our tests on 21 metals, its reflectance near 633 nm missed the measured one by 4 percentage points in the median, but by 19 to 28 in copper, TiN and AuAl₂, and in an earlier test by 38 in VN."}, "notes": ["The spectrum is that of independent particles, without local fields or spin–orbit coupling. The free electrons' damping isn't calculated, but taken as 0.1 eV. The transitions between bands are smeared by 0.1 eV, and their lifetimes, which would smooth peaks and dips, are left out.", "A reflectance is a flat surface's at normal incidence, and the colour is that of its mirror reflection in daylight. They and ε are means over polarisations. The film is free-standing and has that mean ε, and the sunlight is AM1.5G. The sphere is far smaller than the wavelength, and a value for a range is a mean over photon energy.", "r²SCAN puts the filled d bands of Ag too high, so any transitions from them begin too low, in a true metal by some tenths of an eV. r²SCAN misplaces the f levels of La, so the transitions from or to them are unreliable.", "The lowest plasmon is taken as the first energy at which ε₁ rises through zero with an ε₂ under 2, or under 5 if that zero is sharp. The strongest peak of energy loss can lie far higher. Over 8 eV ε₁ often grazes zero, so the plasmon can be many eV wide, and another zero could have counted. Its energy hasn't been tested against measurement."], "caution": "The crystal's structure or ground state is in some doubt; see the notes after the results.", "structure": {"cell": {"a": 10.722, "b": 4.739, "c": 7.736, "beta": 131.96}, "sites": [["La", "4i", 0.0387, 0, 0.2992], ["Ag", "4i", 0.324, 0, 0.2672], ["Al", "4i", 0.3416, 0, 0.8959]], "relaxed_in": "r²SCAN", "starting_structure": "a calculated one from the Alexandria database"}, "values": {"unscreened_plasma_energy_of_free_electrons_eV": 3.3, "least_unscreened_plasma_energy_over_polarisations_eV": 2.59, "polarisation_of_plasmon_and_onset": "in the direction in which the crystal conducts best", "lowest_plasmon_eV": 11.64, "interband_onset_eV": null, "reflectance_percent": {"450 nm": 52, "550 nm": 57, "633 nm": 56, "650 nm": 56}, "permittivity_at_633_nm": {"ε1": -2.5, "ε2": 20}, "interband_ε2": {"0.5 eV": 58, "0.75 eV": 32, "1 eV": 29, "1.25 eV": 26, "1.5 eV": 21, "2 eV": 19, "3 eV": 7.8, "5 eV": 6.7}, "plasmonic_quality_−ε1/ε2_at_633_nm": 0.12, "colour_CIELAB": {"L*": 80, "a*": -3, "b*": 4, "C*": 5}, "sunlight_absorbed_by_an_opaque_piece_percent": 43, "daylight_through_a_10_nm_film_percent": 26, "width_of_hyperbolic_range_eV": 0.0, "absorption_of_a_small_sphere_in_water_um2_per_um3": {"400 to 700 nm": 22, "700 to 1350 nm": 5.9}, "mean_interband_ε2_from_800_to_2500_nm": 30}, "ground_state": {"method": "r²SCAN", "program": "dft", "energy_above_hull_meV_per_atom": 31, "magnetic_order": "none"}, "notes_on_the_results": {"notes": ["The free electrons' plasma energy is 3.30 eV (3.7 at 10° from a, 3.4 along b and 2.6 nearly perpendicular to the ab plane). The plasmon is given for light polarised in the direction in which the crystal conducts best. With the transitions between bands, the lowest plasmon lies at 11.64 eV, where that polarisation's ε₁ rises through zero and ε₂, with the free electrons' part, is 0.57.", "For light polarised in the direction in which the crystal conducts best, the ε₂ of the transitions between bands is already over 1 at 0.3 eV, the lowest energy that is looked at, so no onset is given. A clear window, in which it stays under 1 just above the plasmon, is looked for only where the plasmon lies under 5 eV.", "At 633 nm, depending on the polarisation, the reflectance runs from 54 to 58%, a contrast of 5 points by the unrounded values.", "The absorption of a small sphere of it in water has no strong, clear peak between 0.5 and 5 eV, but rises to 72 μm² per μm³ by 5 eV. The sphere's plasmon needs ε₁ near −3.5 and a small ε₂.", "From 0.60 eV to 1.92 eV, ε₁ is negative for one polarisation and positive for another, and that is the widest of several such stretches. But to count as hyperbolic it has to be larger in size than ε₂ in both, and no such range is 0.05 eV wide. Within that stretch it comes nearest at 0.87 eV, where ε is −11 + 30i along b and 11 + 31i at 22° from c.", "The remaining notes are on the crystal's structure and ground state.", "The crystal lies 31 meV per atom above another structure of this formula, one built by analogy with a form of LaAuAl, in space group Imm2."]}, "run_times": {"this_property": ["r²SCAN single point with independent-particle optics (6 atoms, 384 k-points, 96-point k-mesh for the optics, 100 bands, k·p interpolation between the k-points): 74 s on 4 vCPUs (Intel Xeon)."]}}